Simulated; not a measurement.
{"formula": "Sb4Se3", "space_group": "R-3m", "property": "phonon spectrum", "method": {"name": "harmonic phonons by finite displacements in r²SCAN+rVV10", "program": "The DFT code for the forces and phonopy 4.13 for the interpolation, with our own scripts for the force constants and sums", "known_error": "In our tests on crystals that r²SCAN makes metals without moments, the entropy at 298 K was typically 2% from the measured one and at worst 13% too low (13 crystals), the highest optical frequency at Γ, without any longitudinal shift, typically 4% and at worst 14% (14), and the zone's boundary wasn't tested."}, "notes": ["The force constants are from frozen waves at 4 distinct wavevectors, on a superlattice that is at least 8 Å across. The softest waves were calculated again with more k-points.", "The electrons are smeared by 0.15 eV, which weakens any anomaly that comes from the Fermi surface.", "The sums over the modes are given whether or not the crystal survives to each temperature, and leave out anharmonicity, thermal expansion and the electrons' part.", "The k-points can move a metal's low modes far: in our tests a denser mesh raised one by half in one metal, and made a large imaginary one real in another.", "An instability that the Fermi surface causes between the calculated wavevectors could be missed, as could a weak one to a uniform strain.", "The Debye temperature is that of a Debye spectrum with the same mean frequency, and can lie far from the usual one, which rests on the sound waves.", "The dispersion's lines are in the reciprocal axes of the conventional cell, and run from Γ up to the wave that doubles the primitive cell. A point with * is interpolated, which is least sure for the lowest branches, and can make a real mode imaginary. On a superlattice under 10 Å across, a low mode with * can be off by half or more, as one was in our test of HfVGe.", "Wavevectors q are in the reciprocal axes of the conventional cell.", "The values leave out spin–orbit coupling."], "caution": "Some of these results are doubtful; see the notes after them.", "structure": {"cell": {"a": 4.12, "c": 81.28}, "sites": [["Sb", "6c", 0, 0, 0.0352], ["Sb", "6c", 0, 0, 0.2469], ["Sb", "6c", 0, 0, 0.3177], ["Sb", "6c", 0, 0, 0.4647], ["Se", "6c", 0, 0, 0.1086], ["Se", "6c", 0, 0, 0.1837], ["Se", "6c", 0, 0, 0.4011]], "relaxed_in": "r²SCAN+rVV10", "starting_structure": "a calculated one, made by putting other elements into a structure from the Materials Project or the Crystallography Open Database and relaxing it with the learned potential PET-OMat"}, "values": {"has_imaginary_modes": false, "highest_frequency_cm-1": 197, "optical_frequencies_at_gamma_cm-1": [16, 16, 20, 20, 25, 25, 37, 37, 44, 48, 48, 50, 50, 68, 68, 77, 81, 81, 82, 122, 122, 126, 126, 134, 134, 135, 135, 150, 153, 157, 157, 164, 164, 175, 183, 191, 194, 197, 197], "frequencies_at_zone_boundary_cm-1": {"q = (0, 0, 3/2)": [11, 11, 11, 11, 13, 14, 21, 21, 31, 37, 37, 42, 48, 48, 49, 49, 67, 67, 77, 79, 79, 82, 122, 122, 125, 125, 133, 133, 135, 135, 151, 153, 157, 157, 164, 164, 178, 182, 191, 194, 197, 197], "q = (1/2, 0, 1/2)": [25, 30, 48, 48, 50, 53, 60, 61, 63, 66, 66, 68, 68, 70, 70, 71, 74, 77, 93, 95, 99, 100, 101, 104, 119, 120, 123, 124, 129, 130, 140, 140, 153, 154, 155, 157, 160, 161, 174, 176, 177, 178], "q = (0, 1/2, 1)": [26, 29, 46, 50, 50, 52, 60, 61, 63, 66, 67, 67, 68, 69, 70, 71, 75, 78, 93, 95, 99, 100, 102, 104, 119, 120, 123, 124, 129, 130, 140, 140, 153, 154, 155, 157, 159, 161, 174, 176, 178, 178]}, "dispersion_cm-1": {"(ζ, 0, 0)": {"ζ = 0": [0, 0, 0, 16, 16, 20, 20, 25, 25, 37, 37, 44, 49, 49, 50, 50, 68, 68, 77, 81, 81, 82, 123, 123, 126, 126, 134, 134, 135, 135, 150, 153, 157, 157, 164, 164, 175, 183, 191, 194, 197, 197], "ζ = 3/4*": [24, 29, 35, 37, 41, 46, 50, 51, 52, 53, 56, 57, 67, 70, 73, 75, 93, 94, 96, 99, 106, 110, 112, 113, 116, 117, 119, 119, 126, 128, 136, 139, 157, 159, 163, 165, 166, 168, 171, 172, 180, 180], "ζ = 3/2": [26, 29, 46, 50, 50, 52, 60, 61, 63, 66, 67, 67, 68, 69, 70, 71, 75, 78, 93, 95, 99, 100, 102, 104, 119, 120, 123, 124, 129, 130, 140, 140, 153, 154, 155, 157, 159, 161, 174, 176, 178, 178]}, "(ζ, ζ, 0)": {"ζ = 0": [0, 0, 0, 16, 16, 20, 20, 25, 25, 37, 37, 44, 49, 49, 50, 50, 68, 68, 77, 81, 81, 82, 123, 123, 126, 126, 134, 134, 135, 135, 150, 153, 157, 157, 164, 164, 175, 183, 191, 194, 197, 197], "ζ = 1/3*": [51, 51, 54, 54, 56, 57, 57, 58, 73, 73, 78, 78, 87, 87, 96, 96, 101, 104, 104, 106, 106, 108, 108, 109, 114, 116, 116, 117, 119, 119, 122, 122, 143, 143, 151, 151, 160, 160, 162, 164, 164, 164], "ζ = 1/2": [26, 29, 46, 50, 50, 52, 60, 61, 63, 66, 67, 67, 68, 69, 70, 71, 75, 78, 93, 95, 99, 100, 102, 104, 119, 120, 123, 124, 129, 130, 140, 140, 153, 154, 155, 157, 159, 161, 174, 176, 178, 178]}, "(0, 0, ζ)": {"ζ = 0": [0, 0, 0, 16, 16, 20, 20, 25, 25, 37, 37, 44, 49, 49, 50, 50, 68, 68, 77, 81, 81, 82, 123, 123, 126, 126, 134, 134, 135, 135, 150, 153, 157, 157, 164, 164, 175, 183, 191, 194, 197, 197], "ζ = 3/4*": [6, 6, 7, 14, 14, 20, 21, 21, 29, 37, 37, 43, 48, 48, 49, 49, 68, 68, 77, 80, 80, 82, 122, 122, 125, 125, 133, 133, 135, 135, 150, 153, 157, 157, 164, 164, 176, 183, 191, 194, 197, 197], "ζ = 3/2": [11, 11, 11, 11, 13, 14, 21, 21, 31, 37, 37, 42, 48, 48, 49, 49, 67, 67, 77, 79, 79, 82, 122, 122, 125, 125, 133, 133, 135, 135, 151, 153, 157, 157, 164, 164, 178, 182, 191, 194, 197, 197]}}, "density_of_states": {"bin_width_cm-1": 10, "percent_of_modes": [0, 1, 2, 4, 6, 9, 7, 8, 4, 6, 8, 8, 9, 4, 2, 8, 9, 5, 1, 0]}, "mean_frequency_cm-1": 104, "mean_frequency_by_element_cm-1": {"Sb": 98, "Se": 111}, "debye_temperature_of_the_mean_frequency_K": 199, "widest_gap_cm-1": 0, "zero_point_energy_meV_per_atom": 19.3, "vibrational_free_energy_meV_per_atom": {"50 K": 18, "100 K": 10, "200 K": -20, "298 K": -61, "600 K": -233, "1000 K": -522}, "vibrational_entropy_J_per_K_mol_atoms": {"50 K": 8.5, "100 K": 20.3, "200 K": 35.8, "298 K": 45.4, "600 K": 62.6, "1000 K": 75.3}, "isochoric_heat_capacity_J_per_K_mol_atoms": {"50 K": 13.1, "100 K": 20.4, "200 K": 23.6, "298 K": 24.3, "600 K": 24.8, "1000 K": 24.9}, "isochoric_specific_heat_at_298_K_J_per_g_K": 0.235, "mean_on_site_force_constant_N_per_m": {"Sb": 88, "Se": 62}, "rms_displacement_along_one_axis_at_298_K_Å": {"Sb": 0.135, "Se": 0.119}, "rms_displacement_along_one_axis_at_0_K_Å": {"Sb": 0.045, "Se": 0.047}, "rms_displacement_by_axis_at_298_K_Å": {"Sb": {"c": 0.171, "perpendicular to c": 0.114}, "Se": {"c": 0.142, "perpendicular to c": 0.106}}}, "ground_state": {"method": "r²SCAN+rVV10", "program": "dft", "energy_above_hull_meV_per_atom": 22, "magnetic_order": "none"}, "notes_on_the_results": {"notes": ["The zone's boundary is listed only where a wave doubles the cell. The softest mode there has 77% of its kinetic energy on Sb and 23% on Se, and moves the atoms mostly perpendicular to c. Sb moves furthest.", "The spectrum has no gap wider than 6 cm⁻¹.", "The displacements are rough, since they rest on long waves that slide layers, chains or molecules past one another.", "It's calculated as a metal, without LO–TO splitting, so if the real crystal has a gap, the top of each band of modes may be too low."]}, "run_times": {"this_property": ["r²SCAN+rVV10 single point, 58 runs: from 13 s (14 atoms, 200 k-points) to 2.4 min (28 atoms, 196 k-points) on 16 vCPUs (AMD EPYC), summing to 68 min.", "phonopy, phonon spectrum and thermal properties from given force constants (14 atoms): 2 s on 4 vCPUs (AMD EPYC).", "phonopy, phonon density of states from given force constants (14 atoms): 2 s on 4 vCPUs (AMD EPYC).", "phonopy, phonon dispersion from given force constants (14 atoms): 2 s on 4 vCPUs (AMD EPYC).", "Together these used 18 vCPU-hours."]}}